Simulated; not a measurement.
{"formula": "MgTiRhGa", "space_group": "F-43m", "property": "effective masses", "method": {"name": "r²SCAN without spin–orbit coupling or phonons, as the bare bands' conductivity masses, averaged over each edge's carriers at 300 K", "program": "The DFT code and BoltzTraP2 26.3.1", "known_error": "We have no test on the edges of a gap that may lie between d levels, whose masses depend strongly on the functional."}, "notes": ["The distance to the next band is the least at one k-point, among the states within 0.1 eV of the edge.", "Spin–orbit coupling splits a degenerate valence top, and in our tests on nine cubic crystals made the holes' density-of-states mass 1.8 times lighter.", "The remaining notes are on the crystal's structure and ground state.", "In an intermetallic compound, boride, carbide or silicide of a transition metal, the gap in r²SCAN can be too wide as well as too narrow."], "values": {"electron_mass_mₑ": 1.7, "electron_density_of_states_mass_mₑ": 3.6, "effective_density_of_conduction_states_at_300_K_per_cm3": 1.7e+20, "conduction_bottom_at": "X", "distance_to_the_next_conduction_band_eV": 0.36, "hole_mass_mₑ": 1.2, "hole_density_of_states_mass_mₑ": 5.9, "effective_density_of_valence_states_at_300_K_per_cm3": 3.6e+20, "valence_top_at": "L", "distance_to_the_next_valence_band_eV": 0.0}, "structure": {"cell": {"a": 6.202}, "sites": [["Mg", "4a", 0, 0, 0], ["Ti", "4c", 0.25, 0.25, 0.25], ["Rh", "4b", 0.5, 0.5, 0.5], ["Ga", "4d", 0.75, 0.75, 0.75]], "relaxed_in": "r²SCAN", "starting_structure": "a calculated one from the Open Quantum Materials Database"}, "ground_state": {"method": "r²SCAN", "program": "dft", "energy_above_hull_meV_per_atom": 65, "magnetic_order": "none"}, "notes_on_the_results": {"notes": ["Two bands meet at the valence top."]}, "run_times": {"this_property": ["r²SCAN single point with band energies, 7 runs (4 atoms, 7×7×7 k-mesh): from 7 s (bands at 45 k-points) to 17 s (bands at 320 k-points) on 4 vCPUs (AMD EPYC), summing to 72 s.", "BoltzTraP2, band interpolation and Boltzmann transport (4 atoms, 5 bands, 689 irreducible k-points): 51 s on 4 vCPUs (AMD EPYC).", "Together these used 8.2 vCPU-minutes."]}}